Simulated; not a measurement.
{"formula": "LaMg8Sb6", "space_group": "R-3", "property": "Bader charges", "method": {"name": "r²SCAN+rVV10, with Bader's analysis of the density", "program": "our DFT code", "known_error": "In our tests on over 100 crystals, our DFT code's and VASP's mean charges of an element differed by 0.01 e in the median, and by about 0.3 e at most, in perchlorates, where our DFT code's match a calculation with all the electrons."}, "notes": ["A Bader charge is not an oxidation state: in a salt it's usually smaller, and in an alloy it also counts how the atoms share the space.", "Our own script averages the atoms' charges, and gives any maximum of the density on a bond between two like atoms of a non-metal or metalloid to those atoms.", "Electrons between the atoms, as in an electride, count as an atom's unless the density has a maximum there.", "The values leave out spin–orbit coupling."], "values": {"mean_charges_e": {"La": 1.51, "Mg": 1.54, "Sb": -2.3}, "mean_basin_volumes_Å3": {"La": 24.1, "Mg": 8.0, "Sb": 53.5}}, "structure": {"cell": {"a": 8.058, "c": 21.81}, "sites": [["La", "3a", 0, 0, 0], ["Mg", "6c", 0, 0, 0.3331], ["Mg", "18f", 0.0027, 0.3305, 0.1213], ["Sb", "18f", 0.0022, 0.3436, 0.9218]], "relaxed_in": "r²SCAN+rVV10", "starting_structure": "a calculated one from the Alexandria database"}, "ground_state": {"method": "r²SCAN+rVV10", "program": "our DFT code", "energy_above_hull_meV_per_atom": 21, "magnetic_order": "none"}, "notes_on_the_results": {"notes": ["The remaining notes are on the crystal's structure and ground state.", "The ground state's Fermi level lies about 0.5 eV above a gap of about 0.5 eV, with 1 electron between them for every 15 atoms."]}, "run_times": {"this_property": ["Our DFT code, r²SCAN+rVV10 single point with Bader charges (15 atoms, 6×6×6 k-mesh): 25 s on 16 vCPUs (AMD EPYC)."]}}